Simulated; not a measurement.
{"formula": "Dy2TiO5", "space_group": "Pnma", "property": "band gap under pressure", "method": {"name": "r²SCAN, from cells of slightly less and more volume with the shape and atoms relaxed, at 0 K", "program": "our DFT code", "known_error": "In our tests of r²SCAN on nine mostly stiff crystals without moments, the gap's dE/d ln V was on average 1.0 eV from the measured one and its dE/dP 7 meV per GPa, though a soft crystal's error per GPa can be many times that; none of those tests used our PAW files with 4f in the core."}, "notes": ["With 4f held in the core, the band edges are those of the other electrons, and the real crystal may have a 4f level between them.", "The remaining notes are on the crystal's structure and ground state.", "Dy is calculated as trivalent, with its 4f electrons held in the core, so their moment and levels are left out. Its PAW file is pslibrary's, regenerated with an added f projector that was set by agreement with VASP.", "The gap in r²SCAN is usually too narrow, but the 4f levels that are left out, above all Pr's and Tb's, can really lie inside a wide gap, and make the real one narrower still."], "caution": "The crystal's structure or ground state is in some doubt; see the notes after the results.", "structure": {"cell": {"a": 10.326, "b": 3.681, "c": 11.233}, "sites": [["Dy", "4c", 0.1159, 0.25, 0.2237], ["Dy", "4c", 0.1364, 0.25, 0.5559], ["Ti", "4c", 0.1734, 0.25, 0.8809], ["O", "4c", 0.006, 0.25, 0.846], ["O", "4c", 0.2242, 0.25, 0.043], ["O", "4c", 0.2557, 0.25, 0.7297], ["O", "4c", 0.264, 0.25, 0.3836], ["O", "4c", 0.4937, 0.25, 0.105]], "relaxed_in": "r²SCAN", "starting_structure": "a calculated one from the Materials Project"}, "values": {"gap_slope_with_pressure_meV_per_GPa": 10.5, "gap_slope_with_log_volume_eV": -1.58, "least_direct_gap_slope_with_log_volume_eV": -1.45, "hydrostatic_bulk_modulus_GPa": 151}, "ground_state": {"method": "r²SCAN", "program": "our DFT code", "energy_above_hull_meV_per_atom": 0, "band_gap_eV": 3.88, "magnetic_order_without_4f_moments": "none"}, "notes_on_the_results": {"notes": ["With 2% less and more volume (steps of 0.02 in ln V), and the shape and atoms relaxed, the pressure changes by +3.15 and −2.91 GPa, which is a bulk modulus of 151 GPa. Each 1% of volume changes a by 0.42%, b by 0.29% and c by 0.29%.", "The r²SCAN gap changes by +33 meV when squeezed and by −31 meV when stretched, so dE/d ln V is −1.58 eV and dE/dP is 10.5 meV per GPa.", "The least direct gap changes by +29 meV when squeezed and by −29 meV when stretched, so its dE/d ln V is −1.45 eV and its dE/dP is 9.6 meV per GPa.", "The remaining notes are on the crystal's structure and ground state.", "Learned potentials relaxed some other structures of this formula and put them higher, and DFT didn't calculate them, so one may still be lower."]}, "run_times": {"this_property": ["Our DFT code, r²SCAN relaxation in a fixed cell, 6 runs (32 atoms, 90 k-points): from 36 s (4 steps) to 1.9 min (6 steps) on 16 vCPUs (Intel Xeon), summing to 5.7 min.", "Our DFT code, r²SCAN single point with band energies, 3 runs (32 atoms, 24 k-points, bands at 37 k-points): 22 to 27 s each on 16 vCPUs (Intel Xeon), summing to 72 s.", "Together these used 1.8 vCPU-hours."]}}